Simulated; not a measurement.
{"formula": "CsAgCl2", "space_group": "P4/nmm", "property": "phonon spectrum", "method": {"name": "harmonic phonons by finite displacements in r²SCAN+rVV10", "program": "The DFT code for the forces and phonopy 4.13 for the interpolation, with our own scripts for the force constants and sums", "known_error": "In our tests of r²SCAN on insulators without moments, the highest optical frequency at Γ, without any longitudinal shift, was typically 1.3% from the measured one (91 crystals) and the entropy at 298 K 1.2% (62), with nine in ten within about 6 and 4%, but one soft polar mode was 30% too low."}, "notes": ["The force constants are from frozen waves at 12 distinct wavevectors, on a superlattice that is at least 19 Å across.", "The LO–TO splitting is from Born charges and ε∞ found by perturbation theory with r²SCAN.", "The optical frequencies at Γ are without the shift of the longitudinal modes.", "The sums over the modes are given whether or not the crystal survives to each temperature, and leave out anharmonicity and thermal expansion.", "An instability between the calculated wavevectors could be missed, as could a weak one to a uniform strain.", "The Debye temperature is that of a Debye spectrum with the same mean frequency, and can lie far from the usual one, which rests on the sound waves.", "The dispersion's lines are in the reciprocal axes of the conventional cell, and run from Γ up to the wave that doubles the primitive cell. A point with * is interpolated, which is least sure for the lowest branches, and can make a real mode imaginary. At ζ = 0 the longitudinal modes have their shift for that direction.", "The remaining notes are on the crystal's structure and ground state.", "r²SCAN+rVV10 puts Cu's and Ag's filled d levels too high, so such a compound's gap is typically 1 to 2 eV too narrow, and can close."], "structure": {"origin_choice": 2, "cell": {"a": 5.001, "c": 9.742}, "sites": [["Cs", "2c", 0.25, 0.25, 0.2917], ["Ag", "2c", 0.25, 0.25, 0.8976], ["Cl", "2a", 0.75, 0.25, 0], ["Cl", "2c", 0.25, 0.25, 0.6408]], "relaxed_in": "r²SCAN+rVV10", "starting_structure": "a calculated one from the Materials Project"}, "values": {"has_imaginary_modes": false, "highest_frequency_cm-1": 242, "optical_frequencies_at_gamma_cm-1": [31, 31, 37, 37, 54, 54, 60, 73, 76, 81, 81, 82, 85, 85, 135, 148, 148, 216, 216, 222, 231], "highest_longitudinal_frequency_at_gamma_cm-1": 242, "frequencies_at_zone_boundary_cm-1": {"Z": [13, 13, 25, 25, 39, 39, 50, 54, 54, 57, 67, 76, 80, 82, 82, 84, 84, 148, 148, 151, 216, 216, 231, 242], "M": [28, 28, 42, 42, 44, 44, 49, 49, 64, 64, 72, 72, 79, 79, 87, 87, 96, 96, 126, 126, 220, 220, 236, 236], "A": [32, 32, 41, 41, 51, 51, 51, 51, 64, 64, 65, 65, 81, 81, 84, 84, 96, 96, 126, 126, 219, 219, 236, 236], "X": [35, 35, 46, 46, 48, 48, 54, 54, 63, 63, 79, 79, 80, 80, 96, 96, 120, 120, 186, 186, 193, 193, 223, 223], "R": [42, 42, 46, 46, 48, 48, 53, 53, 67, 67, 75, 75, 79, 79, 92, 92, 122, 122, 186, 186, 191, 191, 225, 225]}, "dispersion_cm-1": {"(ζ, 0, 0)": {"ζ = 0": [0, 0, 0, 31, 31, 37, 37, 54, 54, 60, 73, 76, 81, 82, 85, 85, 104, 135, 148, 182, 216, 216, 222, 231], "ζ = 1/8*": [9, 16, 21, 33, 36, 39, 39, 54, 57, 59, 73, 77, 81, 83, 84, 86, 106, 134, 151, 182, 214, 214, 222, 230], "ζ = 1/4": [18, 29, 37, 39, 43, 44, 47, 53, 56, 62, 74, 80, 81, 83, 88, 88, 108, 132, 160, 184, 208, 208, 222, 228], "ζ = 3/8*": [28, 40, 40, 44, 46, 51, 51, 54, 58, 64, 77, 79, 80, 82, 91, 96, 111, 128, 173, 187, 198, 200, 222, 225], "ζ = 1/2": [35, 35, 46, 46, 48, 48, 54, 54, 63, 63, 79, 79, 80, 80, 96, 96, 120, 120, 186, 186, 193, 193, 223, 223]}, "(ζ, ζ, 0)": {"ζ = 0": [0, 0, 0, 31, 31, 37, 37, 54, 54, 60, 73, 76, 81, 82, 85, 85, 104, 135, 148, 182, 216, 216, 222, 231], "ζ = 1/8*": [5, 12, 34, 35, 37, 41, 44, 53, 58, 60, 72, 76, 84, 84, 85, 85, 105, 134, 144, 191, 204, 218, 223, 229], "ζ = 1/4": [13, 25, 40, 41, 48, 48, 51, 52, 64, 73, 73, 77, 83, 86, 87, 88, 99, 130, 133, 168, 210, 220, 226, 228], "ζ = 3/8*": [22, 31, 42, 43, 44, 47, 49, 53, 70, 73, 74, 80, 80, 85, 87, 90, 93, 114, 127, 127, 220, 221, 229, 234], "ζ = 1/2": [28, 28, 42, 42, 44, 44, 49, 49, 64, 64, 72, 72, 79, 79, 87, 87, 96, 96, 126, 126, 220, 220, 236, 236]}, "(0, 0, ζ)": {"ζ = 0": [0, 0, 0, 31, 31, 37, 37, 54, 54, 60, 76, 81, 81, 82, 82, 85, 85, 148, 148, 150, 216, 216, 231, 242], "ζ = 1/8*": [4, 4, 14, 30, 30, 37, 37, 54, 54, 60, 76, 79, 81, 81, 83, 85, 85, 148, 148, 150, 216, 216, 231, 242], "ζ = 1/4*": [8, 8, 28, 28, 28, 38, 38, 54, 54, 63, 73, 76, 81, 81, 83, 84, 84, 148, 148, 151, 216, 216, 231, 242], "ζ = 3/8*": [11, 11, 26, 26, 38, 38, 41, 54, 54, 64, 66, 76, 81, 82, 82, 84, 84, 148, 148, 151, 216, 216, 231, 242], "ζ = 1/2": [13, 13, 25, 25, 39, 39, 50, 54, 54, 57, 67, 76, 80, 82, 82, 84, 84, 148, 148, 151, 216, 216, 231, 242]}}, "density_of_states": {"bin_width_cm-1": 20, "percent_of_modes": [1, 10, 23, 16, 18, 3, 6, 3, 2, 2, 6, 10, 0]}, "mean_frequency_cm-1": 99, "mean_frequency_by_element_cm-1": {"Cs": 53, "Ag": 74, "Cl": 134}, "debye_temperature_of_the_mean_frequency_K": 190, "widest_gap_cm-1": 0, "zero_point_energy_meV_per_atom": 18.4, "vibrational_free_energy_meV_per_atom": {"50 K": 16, "100 K": 7, "200 K": -27, "298 K": -72, "600 K": -254, "1000 K": -556}, "vibrational_entropy_J_per_K_mol_atoms": {"50 K": 11.5, "100 K": 23.8, "200 K": 39.2, "298 K": 48.8, "600 K": 66.0, "1000 K": 78.7}, "isochoric_heat_capacity_J_per_K_mol_atoms": {"50 K": 14.6, "100 K": 20.5, "200 K": 23.6, "298 K": 24.3, "600 K": 24.8, "1000 K": 24.9}, "isochoric_specific_heat_at_298_K_J_per_g_K": 0.312, "mean_on_site_force_constant_N_per_m": {"Cs": 24, "Ag": 50, "Cl": 46}, "rms_displacement_along_one_axis_at_298_K_Å": {"Cs": 0.182, "Ag": 0.192, "Cl": 0.198}, "rms_displacement_along_one_axis_at_0_K_Å": {"Cs": 0.052, "Ag": 0.054, "Cl": 0.07}, "rms_displacement_by_axis_at_298_K_Å": {"Cs": {"c": 0.156, "perpendicular to c": 0.193}, "Ag": {"c": 0.16, "perpendicular to c": 0.206}, "Cl": {"c": 0.194, "perpendicular to c": 0.2}}}, "ground_state": {"method": "r²SCAN+rVV10", "program": "dft", "energy_above_hull_meV_per_atom": 0, "magnetic_order": "none"}, "notes_on_the_results": {"notes": ["The zone's boundary is listed only where a wave doubles the cell. The softest mode there has 44% of its kinetic energy on Ag, 35% on Cs and 21% on Cl, and moves the atoms mostly perpendicular to c.", "The spectrum has no gap wider than 6 cm⁻¹."]}, "run_times": {"this_property": ["r²SCAN+rVV10 single point, 9 runs (8 atoms, 64 k-points): 11 to 19 s each on 4 vCPUs (AMD EPYC), summing to 2.5 min.", "r²SCAN+rVV10 single point, 38 runs: from 8 s (16 atoms, 32 k-points) to 24 s (32 atoms, 16 k-points) on 16 vCPUs, summing to 10 min.", "r²SCAN DFPT permittivity and Born charges with their ground state (8 atoms, 75 k-points, further k-points of its own for the field's response): 10 s on 16 vCPUs (AMD EPYC).", "phonopy, phonon spectrum and thermal properties from given force constants (8 atoms): 2 s on 4 vCPUs (AMD EPYC).", "phonopy, phonon density of states from given force constants (8 atoms): 2 s on 4 vCPUs (AMD EPYC).", "phonopy, phonon dispersion from given force constants (8 atoms): 2 s on 4 vCPUs (AMD EPYC).", "Together these used 3.0 vCPU-hours."]}}